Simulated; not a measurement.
{"formula": "Cu2MgTiS4", "space_group": "I-42m", "property": "point defect", "of": {"defect": "S vacancy"}, "method": {"name": "DD-RSH-CAM supercell at one k-point, with the atoms held where r²SCAN left them after a search in PBEsol, and corrected for its size", "program": "VASP 6.6.1, with our DFT code for the band gap and the permittivities, and pydefect 0.10.1 for the correction", "known_error": "Seven anion vacancies' levels were 0.2 eV from measured ones on average."}, "notes": ["Charges from +2 to −2 were calculated, in a supercell of 48 atoms whose images lie 10.1 Å apart. There, at one mean-value k-point, away from Γ, VASP relaxed 13 defect structures with PBEsol, and then, with r²SCAN, the best at each charge that the defect held. A relaxation stops, often at its first step in the second functional, once it is predicted to gain under 4 meV more in the first or 8 meV in the second, and that gain is counted. One that runs out of steps may have up to 50 meV left. The size correction (after Kumagai and Oba) uses a static permittivity of 11.0 to 13.0 by axis.", "Only the nearest neighbours are listed, so longer bonds may be left out.", "The remaining notes are on the crystal's structure and ground state.", "r²SCAN puts Cu's and Ag's filled d levels too high, so such a compound's gap is typically 0.6 to 1.1 eV too narrow, and can close."], "caution": "Some of these results are doubtful; see the notes after them.", "structure": {"cell": {"a": 5.466, "c": 10.481}, "sites": [["Cu", "4d", 0, 0.5, 0.25], ["Mg", "2a", 0, 0, 0], ["Ti", "2b", 0, 0, 0.5], ["S", "8i", 0.2373, 0.2373, 0.3694]], "relaxed_in": "r²SCAN", "starting_structure": "a calculated one from the Alexandria database"}, "values": {"host_band_gap_eV": 2.63, "stable_charges": null, "transition_levels": [{"charges": "+1/-1", "above_valence_band_eV": null, "below_conduction_band_eV": null}]}, "ground_state": {"method": "r²SCAN", "program": "our DFT code", "energy_above_hull_meV_per_atom": 45, "magnetic_order": "none"}, "notes_on_the_results": {"notes": ["VASP then ran DD-RSH-CAM on four of the defect's structures and on the perfect cell, with the atoms held. Those are the states that were stable in r²SCAN or might become so, and the hybrid hasn't tested any other charge. The valence-band top is the perfect cell's highest level, moved by r²SCAN's step from its k-point to the true top, and the gap of 2.6 eV is DD-RSH-CAM's by our DFT code. DD-RSH-CAM's share of exact exchange falls from 100% at short range to 11% at long range, which is the inverse of the crystal's electronic permittivity, and is half way between at 0.4 Å. Where a band edge is made of d levels whose shell isn't full, DD-RSH-CAM's gap can be far too wide: by 1 to 3 eV in the monoxides from MnO to NiO (Liu et al., 2020, J. Phys.: Condens. Matter 32, 015502). In our tests it is 0.7 eV too wide in TiO₂, whose shell is empty, and in LiCoO₂, whose cobalt has no moment, it is 6.5 eV where HSE06 gives 4.2. In our tests DD-RSH-CAM gives Cu₂O its measured gap, but makes those of CuCl, CuBr and CuI 0.5 to 0.8 eV too wide.", "At a charge of 0 it was run only without spin, between two states that have spin. So a lower state there may have been missed, and the level that skips it isn't settled.", "As the Fermi level rises through the gap, the defect's charge seems to go from +1 to −1. (+1/−1) isn't settled, and came out 1.73 eV above the valence-band top and 0.90 eV below the conduction-band bottom. It takes more than one electron at once (negative U), and there the charge 0 lies 0.51 eV higher.", "Counting from the valence-band top, the study from r²SCAN's energies, in HSE06's gap of 1.9 eV, has (+2/+1) at 0.37 eV; (+1/0) at 1.46 eV; (0/−1) at 1.74 eV. That puts (+2/+1) 1.58 eV, (+1/0) 0.49 eV and (0/−1) 0.21 eV below HSE06's conduction-band bottom.", "At a charge of +1, with one unpaired electron and 92% of the atoms' spin on one Ti, one Ti atom nearby moves 1.8 Å away from the site, and then has 5 S at 2.33 to 2.82 Å and 2 Cu at 2.70 Å. At a charge of −1, with one unpaired electron and 94% of the atoms' spin on one Ti, its nearest Ti (at first 2.29 Å away) moves about 0.25 Å inwards, its 2 nearest Cu (at first 2.30 Å away) move about 0.75 Å inwards, and its nearest Mg (at first 2.45 Å away) moves about 0.45 Å inwards.", "At a charge of +2, DD-RSH-CAM leaves a force of 0.8 eV/Å, net of any in the perfect cell, on an atom of a localised state that misses being stable by 0.15 eV, so that state might gain up to some tenths of an eV by relaxing."]}, "run_times": {"this_property": ["Our DFT code, r²SCAN DFPT permittivity and Born charges with their ground state (8 atoms, 147 k-points, further k-points of its own for the field's response): 13 s on 16 vCPUs (Intel Xeon).", "Our DFT code, RPA@r²SCAN dielectric matrix at one q-point with its ground state (8 atoms, 4 k-points, 653 empty bands, 150 eV screening cutoff): 14 s on 16 vCPUs (Intel Xeon).", "Our DFT code, DD-RSH-CAM single point (8 atoms, 5×5×5 k-mesh): 70 s on 16 vCPUs (Intel Xeon).", "Our DFT code, DD-RSH-CAM's screened stand-in single point with band energies (8 atoms, 5×5×5 k-mesh, bands at 4 k-points): 83 s on 16 vCPUs (Intel Xeon).", "Our DFT code, r²SCAN single point (8 atoms, 75 k-points): 9 s on 4 vCPUs (Intel Xeon).", "Our DFT code, HSE06 single point with band energies (8 atoms, 5×5×5 k-mesh, bands at 4 k-points): 45 s on 16 vCPUs (AMD EPYC).", "Our DFT code, r²SCAN single point with band energies (8 atoms, 147 k-points, bands at 4 k-points): 10 s on 4 vCPUs (Intel Xeon).", "Our DFT code, r²SCAN DFPT Γ-point phonons, permittivity and Born charges with their ground state (8 atoms, 147 k-points, further k-points of its own for the field's response): 55 s on 16 vCPUs (Intel Xeon).", "pydefect, finite-size charge corrections, 15 runs: 2 to 4 s each on 4 vCPUs, summing to 34 s.", "Its runs, timed or not, include those on the perfect crystal, and the semilocal search for the defect's structures."]}}